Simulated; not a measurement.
{"formula": "Rb2LiAsO4", "space_group": "Cmc2_1", "property": "Raman spectrum", "method": {"name": "harmonic modes at Γ, from force constants, Born charges and Raman tensors by perturbation theory in r²SCAN, with Placzek's formula for a powder's areas at 532 nm and 300 K, off resonance", "program": "The DFT code, with our own scripts for the modes, their symmetries and their areas", "known_error": "In our tests on 40 insulators, half of 110 measured Raman lines were met within 1.4%, and nine in ten within 7%; the line of largest area was the one that is measured strongest in 8 of 10 crystals (whose spectra we took from memory), and no efficiency was set against a measured one."}, "notes": ["Strongest means of largest area. Widths aren't calculated, and a narrow line may stand taller.", "Only a few kinds of bond are examined in naming a mode's motion, so it may also stretch others.", "The remaining notes are on the crystal's structure and ground state.", "The gap in r²SCAN is typically 20 to 30% too narrow, by our tests."], "caution": "Some of these results are doubtful; see the notes after them.", "values": {"lines_allowed_by_symmetry": 45, "strongest_line_cm-1": 795, "strongest_line_percent_of_area": 17, "strongest_line_efficiency_1e-9_per_cm_per_sr": 26, "total_efficiency_1e-9_per_cm_per_sr": 160, "lines": [{"frequency_cm-1": 50, "symmetry": "A2", "area_percent_of_strongest": null, "kinetic_energy_and_motion": "Rb 75%, O 23%"}, {"frequency_cm-1": 61, "symmetry": "A1", "area_percent_of_strongest": 7, "kinetic_energy_and_motion": "Rb 89%"}, {"frequency_cm-1": 65, "symmetry": "A2", "area_percent_of_strongest": "<1", "kinetic_energy_and_motion": "O 43%, Rb 30%, As 23%"}, {"frequency_cm-1": 72, "symmetry": "B2", "area_percent_of_strongest": "<1", "kinetic_energy_and_motion": "Rb 97%"}, {"frequency_cm-1": 75, "symmetry": "A1", "area_percent_of_strongest": 29, "kinetic_energy_and_motion": "Rb 98%"}, {"frequency_cm-1": 86, "symmetry": "A1", "area_percent_of_strongest": 16, "kinetic_energy_and_motion": "Rb 97%"}, {"frequency_cm-1": 89, "symmetry": "A2", "area_percent_of_strongest": 1, "kinetic_energy_and_motion": "Rb 67%, O 26%"}, {"frequency_cm-1": 90, "symmetry": "B1", "area_percent_of_strongest": "<1", "kinetic_energy_and_motion": "Rb 66%, O 23%"}, {"frequency_cm-1": 93, "symmetry": "B1", "area_percent_of_strongest": 4, "kinetic_energy_and_motion": "Rb 51%, O 34%"}, {"frequency_cm-1": 93, "symmetry": "B2", "area_percent_of_strongest": 2, "kinetic_energy_and_motion": "Rb 94%"}, {"frequency_cm-1": 94, "symmetry": "B2", "area_percent_of_strongest": 1, "kinetic_energy_and_motion": "Rb 49%, O 28%, As 23%"}, {"frequency_cm-1": 100, "symmetry": "B2", "area_percent_of_strongest": "<1", "kinetic_energy_and_motion": "Rb 96%"}, {"frequency_cm-1": 105, "symmetry": "B1", "area_percent_of_strongest": "<1", "kinetic_energy_and_motion": "O 80%, Rb 17%; turns AsO₄ groups"}, {"frequency_cm-1": 107, "symmetry": "A1", "area_percent_of_strongest": 2, "kinetic_energy_and_motion": "Rb 50%, As 26%, O 22%"}, {"frequency_cm-1": 114, "symmetry": "A1", "area_percent_of_strongest": 8, "kinetic_energy_and_motion": "O 47%, As 45%; shifts AsO₄ groups"}, {"frequency_cm-1": 126, "symmetry": "A2", "area_percent_of_strongest": "<1", "kinetic_energy_and_motion": "O 64%, Rb 24%"}, {"frequency_cm-1": 132, "symmetry": "B1", "area_percent_of_strongest": 3, "kinetic_energy_and_motion": "O 84%; turns AsO₄ groups"}, {"frequency_cm-1": 150, "symmetry": "A2", "area_percent_of_strongest": 6, "kinetic_energy_and_motion": "O 78%, As 16%; turns AsO₄ groups"}, {"frequency_cm-1": 150, "symmetry": "B2", "area_percent_of_strongest": 4, "kinetic_energy_and_motion": "As 54%, O 40%; shifts AsO₄ groups"}, {"frequency_cm-1": 174, "symmetry": "A1", "area_percent_of_strongest": 3, "kinetic_energy_and_motion": "O 84%; turns AsO₄ groups"}, {"frequency_cm-1": 199, "symmetry": "B2", "area_percent_of_strongest": 7, "kinetic_energy_and_motion": "O 92%; turns AsO₄ groups"}, {"frequency_cm-1": 295, "symmetry": "A2", "area_percent_of_strongest": 28, "kinetic_energy_and_motion": "O 94%; bends AsO₄ groups"}, {"frequency_cm-1": 307, "symmetry": "B1", "area_percent_of_strongest": 2, "kinetic_energy_and_motion": "O 97%; bends AsO₄ groups"}, {"frequency_cm-1": 328, "symmetry": "A1", "area_percent_of_strongest": 24, "kinetic_energy_and_motion": "O 83%; bends AsO₄ groups"}, {"frequency_cm-1": 329, "symmetry": "B2", "area_percent_of_strongest": 7, "kinetic_energy_and_motion": "Li 57%, O 30%"}, {"frequency_cm-1": 358, "symmetry": "A1", "area_percent_of_strongest": 3, "kinetic_energy_and_motion": "Li 69%, O 24%"}, {"frequency_cm-1": 359, "symmetry": "A2", "area_percent_of_strongest": 12, "kinetic_energy_and_motion": "O 79%; bends AsO₄ groups"}, {"frequency_cm-1": 359, "symmetry": "B2", "area_percent_of_strongest": 4, "kinetic_energy_and_motion": "O 85%; bends AsO₄ groups"}, {"frequency_cm-1": 376, "symmetry": "B1", "area_percent_of_strongest": 20, "kinetic_energy_and_motion": "O 76%, As 22%; bends AsO₄ groups"}, {"frequency_cm-1": 385, "symmetry": "A1", "area_percent_of_strongest": 19, "kinetic_energy_and_motion": "O 69%, As 16%; bends AsO₄ groups"}, {"frequency_cm-1": 408, "symmetry": "A1", "area_percent_of_strongest": 15, "kinetic_energy_and_motion": "O 71%, Li 17%; bends AsO₄ groups"}, {"frequency_cm-1": 413, "symmetry": "B2", "area_percent_of_strongest": 12, "kinetic_energy_and_motion": "O 50%, Li 39%; bends AsO₄ groups"}, {"frequency_cm-1": 431, "symmetry": "B2", "area_percent_of_strongest": 5, "kinetic_energy_and_motion": "O 82%, As 17%; bends AsO₄ groups"}, {"frequency_cm-1": 490, "symmetry": "B1", "area_percent_of_strongest": "<1", "kinetic_energy_and_motion": "Li 88%"}, {"frequency_cm-1": 511, "symmetry": "A2", "area_percent_of_strongest": "<1", "kinetic_energy_and_motion": "Li 77%"}, {"frequency_cm-1": 515, "symmetry": "B2", "area_percent_of_strongest": "<1", "kinetic_energy_and_motion": "Li 87%"}, {"frequency_cm-1": 529, "symmetry": "A1", "area_percent_of_strongest": 3, "kinetic_energy_and_motion": "Li 76%"}, {"frequency_cm-1": 780, "symmetry": "A1", "area_percent_of_strongest": 45, "kinetic_energy_and_motion": "O 80%, As 20%; stretches As–O antisymmetrically"}, {"frequency_cm-1": 787, "symmetry": "B2", "area_percent_of_strongest": 28, "kinetic_energy_and_motion": "O 81%, As 18%; stretches As–O antisymmetrically"}, {"frequency_cm-1": 795, "symmetry": "A1", "area_percent_of_strongest": 100, "kinetic_energy_and_motion": "O 87%; stretches As–O"}, {"frequency_cm-1": 807, "symmetry": "B2", "area_percent_of_strongest": 7, "kinetic_energy_and_motion": "O 89%; stretches As–O"}, {"frequency_cm-1": 819, "symmetry": "B1", "area_percent_of_strongest": 40, "kinetic_energy_and_motion": "O 80%, As 19%; stretches As–O antisymmetrically"}, {"frequency_cm-1": 820, "symmetry": "A2", "area_percent_of_strongest": 9, "kinetic_energy_and_motion": "O 80%, As 20%; stretches As–O antisymmetrically"}, {"frequency_cm-1": 834, "symmetry": "A1", "area_percent_of_strongest": 98, "kinetic_energy_and_motion": "O 92%; stretches As–O"}, {"frequency_cm-1": 862, "symmetry": "B2", "area_percent_of_strongest": 11, "kinetic_energy_and_motion": "O 84%; stretches As–O"}], "optical_modes_by_where_symmetry_allows_them": {"Raman": "9A2", "Raman and infrared": "14A1 + 8B1 + 14B2"}, "mean_electronic_permittivity": 2.56}, "structure": {"cell": {"a": 5.803, "b": 11.713, "c": 7.876}, "sites": [["Rb", "4a", 0, 0.0583, 0], ["Rb", "4a", 0, 0.3962, 0.1483], ["Li", "4a", 0, 0.2039, 0.4192], ["As", "4a", 0, 0.3103, 0.7055], ["O", "4a", 0, 0.1666, 0.6732], ["O", "4a", 0, 0.3665, 0.5062], ["O", "8b", 0.2373, 0.355, 0.8107]], "relaxed_in": "r²SCAN", "starting_structure": "a measured one from the Crystallography Open Database"}, "ground_state": {"method": "r²SCAN", "program": "dft", "energy_above_hull_meV_per_atom": 0, "magnetic_order": "none"}, "notes_on_the_results": {"notes": ["Its lines under 50 cm⁻¹ aren't counted among the strongest, in the shares or in the efficiencies. They lie close to the laser's own line, and their areas go nearly as the inverse square of an unsure frequency. As calculated, and in percent of the strongest line above 50 cm⁻¹, the area is 16 at 50 cm⁻¹.", "The line at 834 cm⁻¹ is 98% as strong as the strongest, so a small error could make them change places.", "In the vibration at 795 cm⁻¹, with the largest move of an atom taken as 0.1 Å, the first-order changes of length include −0.01 to +0.12 Å for As–O (1.69 to 1.70 Å long), −0.01 to +0.02 Å for Li–O (1.88 to 2.05 Å long, and changing most at 2.02) and −0.10 to 0.00 Å for Rb–O (2.84 to 3.20 Å long, and changing most at 2.84).", "For the three strongest lines above 50 cm⁻¹, the sites with at least 15% of the kinetic energy are: O2 (62%) and O1 (25%) in the A1 line at 795 cm⁻¹; O3 (91%) in the A1 line at 834 cm⁻¹; O1 (58%), O2 (21%) and As (20%) in the A1 line at 780 cm⁻¹. An element's sites are numbered in the structure's order.", "Polar modes are given at their transverse frequencies, with only the Raman area that is scattered within about 15 cm⁻¹ of those. Their longitudinal and oblique waves scatter at other frequencies, up to 875 cm⁻¹, and are left out of the lines, the total and the shares.", "A separate calculation of its harmonic spectrum, by frozen waves, found no imaginary mode at its own wavevectors."]}, "run_times": {"this_property": ["r²SCAN DFPT Γ-point phonons, permittivity and Born charges with their ground state (16 atoms, 45 k-points, further k-points of its own for the field's response): 51 s on 16 vCPUs (Intel Xeon).", "r²SCAN DFPT Raman tensors and χ⁽²⁾ with their ground state (16 atoms, 18 k-points, 48-point k-mesh for the density and further k-points of its own for the field's response): 2.1 min on 16 vCPUs (Intel Xeon).", "Together these used 48 vCPU-minutes."]}}